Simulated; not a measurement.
{"formula": "Ag4I3Br", "space_group": "I-42m", "property": "lattice thermal conductivity", "of": {"temperature_K": 300}, "method": {"name": "the phonons' Boltzmann equation with three-phonon, four-phonon and isotope scattering, and wave-like tunnelling between branches, on forces from r²SCAN+rVV10", "program": "The DFT code, phono3py 4.13 and FourPhonon 1.3, with our own scripts for the force constants", "known_error": "In our tests near 300 K, some in PBEsol, crystals that were too anharmonic for this method or had imaginary modes came out at 0.3 to 4 times the measured value."}, "notes": ["I and Br are ordered here on sites with like surroundings, over which a real sample may mix them at random. The conductivity is the ordered model's. Scattering by disorder is left out, so the disordered alloy's may be several times lower, above all where it mixes unlike masses.", "An element's sites are numbered in the order in which the structure lists them.", "Wavevectors q are in the reciprocal axes of the conventional cell.", "The values leave out spin–orbit coupling.", "The remaining notes are on the crystal's structure and ground state.", "r²SCAN+rVV10 puts Cu's and Ag's filled d levels too high, so such a compound's gap is typically 1 to 2 eV too narrow, and can close.", "With spin–orbit coupling a gap in r²SCAN+rVV10 is usually too narrow, so it needn't be nearer the real one than the gap without."], "caution": "Some of these results are doubtful; see the notes after them.", "values": {"conductivity_W_per_m_K": null}, "structure": {"cell": {"a": 6.435, "c": 12.868}, "sites": [["Ag", "8i", 0.2425, 0.2425, 0.3783], ["I", "2a", 0, 0, 0], ["I", "4d", 0, 0.5, 0.25], ["Br", "2b", 0, 0, 0.5]], "relaxed_in": "r²SCAN+rVV10", "starting_structure": "a calculated one from the Open Quantum Materials Database"}, "ground_state": {"method": "r²SCAN+rVV10", "program": "dft", "energy_above_hull_meV_per_atom": 37, "magnetic_order": "none"}, "notes_on_the_results": {"notes": ["The conductivity isn't settled, since in displacements as large as thermal motion's at 300 K the cubic forces are 38.4% of the harmonic ones, and we trust force constants of the lattice at rest only up to 30%. The fitted force constants give no imaginary phonon.", "Its phonons' widths are on average 59.6% of their frequencies, counting none as over 100%, where we trust this perturbation theory only up to 8%. Without four-phonon scattering, whose calculated rates are unsure once they are so high, the mean width would be 14.9%. The solution itself came to 0.32 W/(m K), as a mean over directions. That and the figures below may be far off, and count as no values. In our tests, crystals that were too anharmonic mostly came out at 0.4 to 0.9 times their measured conductivities, but CuI at 4 times. The force constants were fitted to the forces in 140 randomly displaced supercells, with Born charges found by perturbation theory with r²SCAN.", "By direction, the solution came to 0.32 W/(m K) in the plane of a and b, and 0.32 along c.", "The heat capacity is 1.22 MJ/(m³ K). In displacements as large as classical thermal motion's, the cubic forces are 38% of the harmonic ones. The strongest bonds set that figure, which says little of a loosely held atom. Over all the modes, most of which carry little heat, the phonons' widths are on average 59.6% of their frequencies, and would be 14.9% without four-phonon scattering. Four-phonon collisions make 66% of the scattering of those that carry the heat.", "Half of the heat is carried by phonons below 50 cm⁻¹, and nine tenths below 76, in a spectrum that reaches 137 and whose widest gap runs from 92 to 106. Half is carried by free paths of over 1.0 nm, in modes that hold 3.1% of the heat capacity. Half is carried by phonons that are faster than 1.2 km/s, and half by those that live longer than 0.67 ps. These medians follow whichever modes still carry the heat, so more scattering can raise them.", "By frequency, in steps of 10 cm⁻¹ from zero, the shares of the heat are 18, 15, 6, 3, 7, 18, 13, 15 and 4%, with 1% above 90. By branch, counted from the lowest at each wavevector, the first 6 carry 13, 11, 1, 2, 5 and 3%, and the other 18 together 65%.", "These are the 8 modes with the largest shares of the heat on this mesh of 1,210 wavevectors, each with its number of equivalent wavevectors, its frequency, speed and lifetime, and their joint share: branch 5 at q = (0, 0, 1/5), ×2, 13 cm⁻¹, 2.5 km/s, 4.0 ps, 1.9%; branch 2 at q = (1/11, 0, 1/5), ×8, 9 cm⁻¹, 1.1 km/s, 5.0 ps, 1.6%; branch 2 at q = (1/11, 0, 0), ×4, 4 cm⁻¹, 0.86 km/s, 15 ps, 1.6%; branch 1 at q = (1/11, 0, 0), ×4, 3 cm⁻¹, 0.72 km/s, 19 ps, 1.4%; branch 9 at q = (5/11, 1/11, 1/5), ×16, 57 cm⁻¹, 1.9 km/s, 0.96 ps, 1.2%; branch 1 at q = (1/11, 0, 1/5), ×8, 4 cm⁻¹, 0.52 km/s, 15 ps, 1.1%; branch 2 at q = (2/11, 1/11, 1/5), ×16, 9 cm⁻¹, 0.96 km/s, 2.8 ps, 1.0%; branch 1 at q = (0, 0, 1/5), ×2, 4 cm⁻¹, 0.84 km/s, 17 ps, 0.9%. The modes nearest Γ also stand for the longer waves that the mesh misses, so their shares, and those of the lowest frequencies, depend on the mesh. The four-phonon rates are sampled at random, so the lifetime and share of a mode that is scattered mostly that way can be far off.", "It would be 107% higher without four-phonon scattering, the same with one isotope of each element, and the same by relaxation times, which treat every collision as resisting the flow. Tunnelling between modes gives 79% of it, or 0.25 W/(m K), which is left out of the shares of the heat above. In grains of 100 nm, whose walls scatter every phonon, it is 0.32 W/(m K), or 100% as much. That includes 0.25 W/(m K) of tunnelling, which was calculated again with the walls' scattering added to the modes' widths. Of the heat in those grains, tunnelling aside, half is carried below 51 cm⁻¹ and nine tenths below 76, and the lowest three branches carry 25%. Tunnelling isn't calculated again for the mean values without four-phonon scattering and with one isotope of each element, but is held at 0.25 W/(m K).", "By the fitted force constants, the lowest optical mode at Γ is 13 cm⁻¹, moving the atoms mostly perpendicular to c, with 65% of its kinetic energy on Ag and 27% on I (18% on I2); and the lowest mode of the waves that double the cell, at q = (1/2, 1/2, 0), is 9 cm⁻¹, with 55% of its kinetic energy on Ag and 44% on I (28% on I2 and 16% on I1). Under 40 cm⁻¹ the fit can be off by tens of cm⁻¹, and can hide a weak instability. A mode can be low because its atoms are heavy, so these shares needn't show which atom is held most loosely.", "At 300 K its phonons are strongly damped. Heat then also shifts their frequencies, which is left out, and can change the value by a third or more.", "In its harmonic spectrum, by frozen waves, a mode at Γ or on the zone's boundary is too soft, beside the calculation's noise, to be sure of its frequency or that it's real."]}, "run_times": {"this_property": ["Drawing of randomly displaced supercells: 2 s on 4 vCPUs (AMD EPYC).", "r²SCAN+rVV10 single point, 128 runs: from 9 s (40 atoms, 9 k-points) to 73 s (40 atoms, 16 k-points) on 16 vCPUs, summing to 50 min.", "r²SCAN+rVV10 single point, 16 runs (24 atoms, 9 k-points): 36 to 65 s each on 4 vCPUs (Intel Xeon), summing to 16 min.", "r²SCAN DFPT permittivity and Born charges with their ground state (8 atoms, 75 k-points, further k-points of its own for the field's response): 48 s on 16 vCPUs (Intel Xeon).", "phono3py and FourPhonon, phonon Boltzmann transport with three-phonon scattering and randomly sampled four-phonon processes, after a fit of force constants to given forces (8 atoms, 1,210 three-phonon q-points): 3.4 min on 16 vCPUs (Intel Xeon).", "Together these used 16 vCPU-hours."]}}